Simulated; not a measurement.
{"formula": "Mg2Sn2As3P", "space_group": "C2", "property": "point defect", "of": {"defect": "Li on Mg's site"}, "method": {"name": "r²SCAN+rVV10 supercell at one k-point, searched from several starting structures in PBEsol, corrected for its size, and set against HSE06's band edges", "program": "VASP 6.6.1, with our DFT code for the band edges and the permittivity, and pydefect 0.10.1 for the correction", "known_error": "Twenty-four acceptors' levels were 0.26 eV from measured ones on average, and mostly too deep; formation energies were 0.5 eV off for Schottky and Frenkel pairs, nearly all in halides, and a like calculation of neutral oxygen vacancies was 0.8 eV off."}, "notes": ["Charges from +1 to −1 were calculated, in a supercell of 48 atoms whose images lie 11.2 Å apart. There, at one mean-value k-point, away from Γ, VASP relaxed ten defect structures with PBEsol, and then, with r²SCAN+rVV10, the best at each charge that the defect held. A relaxation stops, often at its first step in the second functional, once it is predicted to gain under 4 meV more in the first or 8 meV in the second, and that gain is counted. One that runs out of steps may have up to 50 meV left. The size correction (after Kumagai and Oba) uses a static permittivity of 11.3 to 12.2 by axis.", "Only the nearest neighbours are listed, so longer bonds may be left out.", "The remaining notes are on the crystal's structure and ground state.", "The gap in r²SCAN+rVV10 is typically 20 to 30% too narrow, by our tests."], "caution": "Some of these results are doubtful; see the notes after them.", "structure": {"cell": {"a": 13.186, "b": 6.044, "c": 6.004, "beta": 116.86}, "sites": [["Mg", "4c", 0.121, 0, 0.8629], ["Sn", "4c", 0.1242, 0.5105, 0.3777], ["As", "2a", 0, 0.2578, 0], ["As", "4c", 0.2502, 0.2579, 0.7533], ["P", "2b", 0, 0.7493, 0.5]], "relaxed_in": "r²SCAN+rVV10", "starting_structure": "a calculated one from the Open Quantum Materials Database"}, "values": {"host_band_gap_eV": 1.49, "stable_charges": [0, -1], "transition_levels": [{"charges": "0/-1", "above_valence_band_eV": 0.04, "below_conduction_band_eV": 1.44, "kind": "shallow acceptor"}], "formation_energy_with_fermi_level_at_valence_band_top_eV": {"0": 1.49, "-1": 1.53}, "formation_energy_with_fermi_level_in_mid_gap_eV": 0.79, "growth_for_these_energies": {"favours_the_defect": "most", "chemical_potentials_from_elements_at_0_K_eV": {"Li": -1.26, "Mg": -1.23}, "in_equilibrium_with": ["solid Mg₃P₂ from the Materials Project", "solid MgP₄ from the Materials Project", "solid LiMgP from the Materials Project"]}}, "ground_state": {"method": "r²SCAN+rVV10", "program": "our DFT code", "energy_above_hull_meV_per_atom": 2, "magnetic_order": "none"}, "notes_on_the_results": {"notes": ["Aligned by the mean electrostatic potential, HSE06's valence-band top lies 0.20 eV below r²SCAN+rVV10's, and its conduction-band bottom 0.11 eV above r²SCAN+rVV10's, whose gap is 1.17 eV with the supercell's settings. These values leave out spin–orbit coupling, which narrows the ground state's gap by 0.05 eV. Unless it is said below, a deep level stays put while those edges move, so its depth changes by that edge's shift.", "The level (0/−1) is shallow: no deeper state of its hole was found by a search that began in PBEsol, and a hydrogen-like model with a calculated band mass of 0.42 free-electron masses binds it by roughly 0.042 eV.", "At a charge of −1, it has 1 P at 2.44 Å and 3 As at 2.51 Å, where Mg had 1 P at 2.54 Å and 3 As at 2.61 Å.", "These energies put the crystal 2 meV per atom above its competing phases of other formulas, which is within the functional's error, so it is taken as level with them, which narrows the chemical potentials' range or fixes them.", "With the Fermi level at the valence-band top, the formation energy is 3.77 eV at a charge of +1. By these runs that charge is never stable, and in a larger cell the defect may not keep it."]}, "run_times": {"this_property": ["Our DFT code, r²SCAN single point, 2 runs (8 atoms): 10 s (50 k-points) and 17 s (200 k-points) on 4 vCPUs (AMD EPYC).", "Our DFT code, r²SCAN single point with band energies, 3 runs (8 atoms): from 8 s (50 k-points, bands at 5 k-points) to 20 s (50 k-points, bands at 106 k-points) on 4 vCPUs (AMD EPYC), summing to 47 s.", "Our DFT code, HSE06 single point with band energies (8 atoms, 75 k-points, bands at 3 k-points): 2.0 min on 16 vCPUs (AMD EPYC).", "Our DFT code, r²SCAN DFPT Γ-point phonons, permittivity and Born charges with their ground state (8 atoms, 120 k-points, 8×8×8 k-mesh for the density and further k-points of its own for the field's response): 2.8 min on 16 vCPUs (AMD EPYC).", "pydefect, finite-size charge corrections, 9 runs: 2 to 3 s each on 4 vCPUs (AMD EPYC), summing to 26 s.", "Its runs, timed or not, include those on the perfect crystal, and any on an element, but not those behind its hull of competing phases."]}}